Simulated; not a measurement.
{"formula": "Na3PaS4", "space_group": "Cmmm", "property": "Bader charges", "method": {"name": "r²SCAN, with Bader's analysis of the density", "program": "our DFT code", "known_error": "In our tests on over 100 crystals, our DFT code's and VASP's mean charges of an element differed by 0.01 e in the median, and by about 0.3 e at most, in perchlorates, where our DFT code's match a calculation with all the electrons."}, "notes": ["A Bader charge is not an oxidation state: in a salt it's usually smaller, and in an alloy it also counts how the atoms share the space.", "Our own script averages the atoms' charges, and gives any maximum of the density on a bond between two like atoms of a non-metal or metalloid to those atoms.", "The values leave out spin–orbit coupling.", "The remaining notes are on the crystal's structure and ground state.", "Few compounds of Pa have been made, so a missing competing phase is likelier than usual.", "The gap in r²SCAN is typically 20 to 30% too narrow, by our tests.", "With spin–orbit coupling a gap in r²SCAN is usually too narrow, so it needn't be nearer the real one than the gap without."], "caution": "The crystal's structure or ground state is in some doubt; see the notes after the results.", "values": {"mean_charges_e": {"Na": 0.86, "Pa": 2.35, "S": -1.24}, "mean_basin_volumes_Å3": {"Na": 9.3, "Pa": 18.9, "S": 34.1}}, "structure": {"cell": {"a": 8.052, "b": 11.171, "c": 4.074}, "sites": [["Na", "2a", 0, 0, 0], ["Na", "4f", 0.25, 0.25, 0.5], ["Pa", "2b", 0.5, 0, 0], ["S", "4h", 0.2743, 0, 0.5], ["S", "4i", 0, 0.2714, 0]], "relaxed_in": "r²SCAN", "starting_structure": "a calculated one from the Open Quantum Materials Database"}, "ground_state": {"method": "r²SCAN", "program": "our DFT code", "energy_above_hull_meV_per_atom": 29, "magnetic_order": "none"}, "notes_on_the_results": {"notes": ["The remaining notes are on the crystal's structure and ground state.", "The crystal lies 29 meV per atom above another structure of this formula, one built by analogy with a form of Li₃PaS₄, in space group P2/c."]}, "run_times": {"this_property": ["Our DFT code, r²SCAN single point with Bader charges (8 atoms, 224 k-points): 28 s on 4 vCPUs (Intel Xeon)."]}}